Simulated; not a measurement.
{"formula": "Ce2ReAl3", "space_group": "P6_3/mmc", "property": "magnetic ground state among collinear orders", "method": {"name": "r²SCAN", "program": "dft", "known_error": "On compounds of Ce, Yb and the actinides in our tests, it told rightly whether a magnet has a net moment or is an antiferromagnet in 29 of 41, and gave moments to 30 of 43 that have no magnetic order. Its competing phases and elements may have used any of our builds. Put on one zero, their energies agreed within 0.13 meV per atom in nine of ten, but about one magnetic run in fifty ended in another state."}, "notes": ["The moments are spins alone, and a site's is that within a sphere whose radius is about 0.4 of its atom's shortest bond.", "The values with spin–orbit coupling rest on a further run, with no atom moved and the spins started along c. All the others leave it out. A small change in Ce's spin doesn't show that the coupling matters little.", "r²SCAN leaves the 4f electron of trivalent Ce at the Fermi level, which can make an insulator a metal. A partly filled 4f shell has several states in r²SCAN, and a calculation can end in one that is up to 0.1 eV per atom above the lowest.", "r²SCAN can give a metal moments that are too large, or that the real one lacks, and can choose the wrong order.", "The moment on Ce is the spin alone, without the orbital moment, which opposes the spin and is usually larger."], "caution": "Some of these results are doubtful; see the notes after them.", "values": {"magnetic_order": "antiferromagnetic", "kind_of_order_is_decided_in_this_method": false, "net_moment_μB_per_formula_unit": 0.0, "site_moments_μB": {"Ce": [0.65, -0.65], "Re": [0.03, -0.03]}, "with_spin_orbit": {"sizes_of_spin_moments_μB": {"Ce": 0.62}}, "without_it_on_the_same_k_points": {"sizes_of_spin_moments_μB": {"Ce": 0.65}}, "list_of_orders_from_another_structure_or_filling": [{"order": "spins opposed in 1/3 of the Ce–Ce pairs at 3.30 Å and none at 3.66 Å", "energy_meV_per_magnetic_atom": -21}, {"order": "the ground state's order (spins opposed in 2/3 of the Ce–Ce pairs at 3.30 Å and none at 3.66 Å)", "energy_meV_per_magnetic_atom": -14.8}, {"order": "spins opposed in half of the Ce–Ce pairs at 3.30 Å and none at 3.66 Å", "energy_meV_per_magnetic_atom": -12.6}, {"order": "parallel spins (0.1 μB on Re)", "energy_meV_per_magnetic_atom": 0}, {"order": "spins opposed in all of the Re–Re pairs at 4.53 Å, none of the Ce–Ce pairs at 3.30 Å and all at 3.66 Å (0.2 μB on Re)", "energy_meV_per_magnetic_atom": 5.6}]}, "structure": {"cell": {"a": 5.527, "c": 9.052}, "sites": [["Ce", "4f", "1/3", "2/3", 0.0484], ["Re", "2a", 0, 0, 0], ["Al", "6h", 0.8392, 0.6784, 0.25]], "relaxed_in": "r²SCAN", "starting_structure": "a calculated one from the Alexandria database"}, "ground_state": {"method": "r²SCAN", "program": "dft", "energy_above_hull_meV_per_atom": 0}, "notes_on_the_results": {"notes": ["By their coarse meshes of k-points, the list's energies can be several meV off.", "The runs in the list of orders had another structure, spin state or filling of the orbitals than the ground state, so their energies don't measure the coupling of its spins.", "The magnetic order is undecided, since the lowest states are too close to rank with confidence. One of them has a net moment of 1.2 μB per formula unit, and the values are for another. Spins are opposed in 2/3 of the Ce–Ce pairs at 3.31 Å and in none at 3.65 Å. The spins form alternating (110) layers, 2.8 Å apart.", "This is the lowest state found from 12 collinear starts. The list's distances and energies, per Ce, are from rougher runs with fewer k-points, on the structure to which parallel spins first relaxed. With the two compared states relaxed and with the full k-points, this state lies 1.7 meV per Ce below parallel spins. The order that is lowest in the list ends 0.2 meV per Ce above this one. The list leaves out further states, from −8.9 up.", "Parallel spins gain 22 meV per Ce by a distortion that changes the crystal's symmetry, to which an opposed order led, and the comparison allows for that. Much of that gain may come from another filling of the f orbitals, and not from the atoms' moves.", "In its magnetic order, a distortion strains the crystal by up to 0.7% and shifts atoms by up to 0.06 Å, which is averaged out in the structure that is given."]}}